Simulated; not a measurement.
{"formula": "C14H14BrN", "space_group": "P-1", "property": "spin–orbit splittings at the band edges", "method": {"name": "r²SCAN with spin–orbit coupling", "program": "dft", "known_error": "In our tests on 11 semiconductors with no atom heavier than tellurium, r²SCAN's split-off energies were typically 5% under the measured ones (in Carrier and Wei, arXiv:cond-mat/0403409), while its gaps are usually too narrow, and its spin splittings have had only one test against measurement (Sakano et al., arXiv:1205.3005)."}, "notes": ["The bands, and so the gap, were made self-consistent with spin–orbit coupling, with no atom moved.", "The crystal has an inversion, which with time reversal keeps every level twofold, so no band's spins are split.", "Coordinates of k are in the reciprocal axes of the conventional cell.", "The remaining notes are on the crystal's structure and ground state.", "In a crystal of molecules, the gap in r²SCAN+rVV10 was typically 35 to 45% narrower than by G₀W₀ in our tests."], "values": {"r²SCAN_gap_without_the_coupling_eV": 3.52, "r²SCAN_gap_with_the_coupling_eV": 3.52, "valence_top_at": "near k = (0.21, 0.25, −0.08)", "conduction_bottom_at": "zone-boundary point k = (0, 0, 0.5)", "valence_spin_splitting_meV": 0, "valence_spin_splitting_coefficient_α_eV_Å": 0, "conduction_spin_splitting_meV": 0, "conduction_spin_splitting_coefficient_α_eV_Å": 0}, "structure": {"cell": {"a": 7.246, "b": 7.856, "c": 10.295, "alpha": 84.42, "beta": 78.32, "gamma": 78.87}, "sites": [["C", "2i", 0.006, 0.0802, 0.2763], ["C", "2i", 0.1162, 0.7392, 0.5502], ["C", "2i", 0.1609, 0.1462, 0.3307], ["C", "2i", 0.1551, 0.4644, 0.7432], ["C", "2i", 0.1714, 0.783, 0.6763], ["C", "2i", 0.1763, 0.3172, 0.8292], ["C", "2i", 0.1887, 0.6243, 0.7734], ["C", "2i", 0.2318, 0.3262, 0.9492], ["C", "2i", 0.2424, 0.6283, 0.896], ["C", "2i", 0.2646, 0.483, 0.9834], ["C", "2i", 0.2881, 0.6898, 0.4513], ["C", "2i", 0.2934, 0.6083, 0.3261], ["C", "2i", 0.3713, 0.8304, 0.6216], ["C", "2i", 0.4319, 0.7434, 0.4921], ["H", "2i", 0.0147, 0.0458, 0.6734], ["H", "2i", 0.0399, 0.0674, 0.1693], ["H", "2i", 0.1128, 0.454, 0.6495], ["H", "2i", 0.1499, 0.1954, 0.802], ["H", "2i", 0.1935, 0.688, 0.2683], ["H", "2i", 0.225, 0.2429, 0.2605], ["H", "2i", 0.25, 0.2125, 0.017], ["H", "2i", 0.2775, 0.0424, 0.3505], ["H", "2i", 0.2478, 0.4822, 0.3488], ["H", "2i", 0.3072, 0.4929, 0.0768], ["H", "2i", 0.361, 0.9719, 0.6048], ["H", "2i", 0.4366, 0.5911, 0.265], ["H", "2i", 0.4729, 0.7869, 0.688], ["H", "2i", 0.4228, 0.2686, 0.5639], ["N", "2i", 0.0621, 0.2285, 0.4555], ["Br", "2i", 0.2895, 0.8385, 0.9525]], "relaxed_in": "r²SCAN+rVV10", "starting_structure": "a measured one from the Crystallography Open Database"}, "ground_state": {"method": "r²SCAN+rVV10", "program": "dft", "energy_above_hull_meV_per_atom": 226, "magnetic_order": "none"}, "notes_on_the_results": {"notes": ["Without the coupling, neither edge is a threefold level that lies clear of the other bands, so no split-off energy is given.", "The remaining notes are on the crystal's structure and ground state.", "Its volume ends 6% smaller than in the measured structure from which it began. The calculation leaves out thermal and zero-point expansion."]}, "run_times": {"this_property": ["r²SCAN single point, 2 runs (60 atoms): 7 s (18 k-points) and 15 s (75 k-points) on 16 vCPUs (AMD EPYC).", "r²SCAN single point with band energies, 3 runs (60 atoms, 18 k-points): from 14 s (bands at 15 k-points) to 28 s (bands at 90 k-points) on 16 vCPUs (AMD EPYC), summing to 59 s.", "r²SCAN+SOC single point with band energies (60 atoms, 18 k-points, with a search for the band edges over many further k-points): 23 s on 16 vCPUs (AMD EPYC).", "Together these used 28 vCPU-minutes."]}}